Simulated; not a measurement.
{"formula": "NaTaOCl4", "space_group": "C2", "property": "spin–orbit splittings at the band edges", "method": {"name": "r²SCAN with spin–orbit coupling", "program": "dft", "known_error": "In our tests on 11 semiconductors with no atom heavier than tellurium, r²SCAN's split-off energies were typically 5% under the measured ones (in Carrier and Wei, arXiv:cond-mat/0403409), while its gaps are usually too narrow, and its spin splittings have had only one test against measurement (Sakano et al., arXiv:1205.3005)."}, "notes": ["The bands, and so the gap, were made self-consistent with spin–orbit coupling, with no atom moved.", "Coordinates of k are in the reciprocal axes of the conventional cell.", "The remaining notes are on the crystal's structure and ground state.", "The gap of a halide in r²SCAN+rVV10 is typically 25 to 35% too narrow, by our tests."], "values": {"r²SCAN_gap_without_the_coupling_eV": 3.2, "r²SCAN_gap_with_the_coupling_eV": 3.14, "valence_top_at": "near k = (0.62, 0.43, 0.02)", "conduction_bottom_at": "zone-boundary point k = (1, 0, 0)", "valence_spin_splitting_meV": 1, "valence_spin_splitting_coefficient_α_eV_Å": "under 0.05", "conduction_spin_splitting_meV": 0, "conduction_spin_splitting_coefficient_α_eV_Å": "under 0.05"}, "structure": {"cell": {"a": 12.415, "b": 3.842, "c": 6.824, "beta": 106.88}, "sites": [["Na", "2a", 0, 0, 0], ["Ta", "2b", 0, 0.4824, 0.5], ["O", "2b", 0, 0.9986, 0.5], ["Cl", "4c", 0.136, 0.5039, 0.3144], ["Cl", "4c", 0.1427, 0.5049, 0.82]], "relaxed_in": "r²SCAN+rVV10", "starting_structure": "a calculated one, made by putting other elements into a structure from the Materials Project or the Crystallography Open Database and relaxing it with the learned potential PET-OMat"}, "ground_state": {"method": "r²SCAN+rVV10", "program": "dft", "energy_above_hull_meV_per_atom": 14, "magnetic_order": "none"}, "notes_on_the_results": {"notes": ["Without the coupling, the conduction edge at the zone-boundary point k = (1, 0, 0) has three levels within 389 meV. With it, the second pair of levels there lies 265 meV higher than the first, and the third 602 meV higher. The closest fit to one threefold level has a split-off energy of 390 meV, with the reverse of the coupling's sign in p orbitals. That doesn't count as a value, since levels so far apart may be unrelated, and fit by chance.", "Without the coupling, the valence edge isn't a threefold level that lies clear of the other bands, so it gets no split-off energy.", "Spins at the valence edge: the band's two branches lie within 1 meV of each other. Near the zone-boundary point k = (0.5, 0.5, 0) they have no splitting that is linear in k, or one with a coefficient under 0.05 eV Å.", "Spins at the conduction edge: the band's two branches lie within 1 meV of each other. Near the zone-boundary point k = (1, 0, 0) they have no splitting that is linear in k, or one with a coefficient under 0.05 eV Å. The fit gives about 0.048, which is too small to be resolved here."]}, "run_times": {"this_property": ["r²SCAN single point, 2 runs (7 atoms): 11 s (72 k-points) and 27 s (240 k-points) on 4 vCPUs (Intel Xeon).", "r²SCAN single point with band energies, 3 runs (7 atoms, 72 k-points): from 14 s (bands at 10 k-points) to 37 s (bands at 138 k-points) on 4 vCPUs (Intel Xeon), summing to 75 s.", "r²SCAN+SOC single point with band energies (7 atoms, 72 k-points, with a search for the band edges over many further k-points): 25 s on 16 vCPUs (Intel Xeon).", "Together these used 14 vCPU-minutes."]}}